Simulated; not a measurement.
{"fragment": "Ru(acac)3", "formula": "RuC15H21O6", "covered_by": "B*, 18 in the cell, or 10.6 a nm²", "abbreviations": {"acac": "acetylacetonate, C5H7O2"}, "face": "Ru(10-15)", "about": "Part of a network of reactions for the thermal atomic layer deposition of Ru on itself. The slab was cut from the crystal at rev-vdW-DF2's lattice (a = 2.711, c = 4.276 Å), and is 7.2 Å thick, with its lowest 50% of atoms held. It has narrow (0001) terraces, between steps of both close-packed sorts. In rev-vdW-DF2's tests of this slab with Cl, CO and an adatom, a finer k-mesh than the energies' moved an energy of adsorption by up to 0.01 eV (0.6%), a wider cell (where the site was the same) by 0.01 eV (0.6%), and more held layers by 0.13 eV (7.0%), where the percentages are of those energies' mean size.", "method": "Plane-wave PAW DFT in our DFT code. rev-vdW-DF2 made the structures and vibrations, from starts that learned potentials proposed, and r²SCAN+rVV10, optB88-vdW and RPBE are single points on those structures. optB88-vdW is close kin to rev-vdW-DF2, so their agreement shows little. RPBE has no dispersion, so it binds large fragments too weakly, to the slab and to each other. A star marks what is adsorbed. Energies are electronic, with no zero-point energy unless they say so. PET-MAD ran with D3 dispersion. The slab is Ru100, with its lowest 50 atoms held, in a cell of 1.69 nm² by 30 Å, with a dipole correction. Its k-mesh is 2×2 shifted for structures and 2×2 shifted for energies, which are extrapolated from a Gaussian smearing of 0.2 eV. Each energy had a search for lower electronic states. rev-vdW-DF2's also tested for a magnet, and the other methods have spin only where it found one. In a bond or a structure the slab's atoms are marked (s) and the layer's (l), and z is from the slab's highest atom under the layer alone. Atoms count as bonded within 1.22 times the sum of their covalent radii plus 0.1 Å, and hollows of different stacking aren't told apart. Wavenumbers are with the slab held still, so by the reduced mass the stretch of a bond to one of its atoms is too low, by up to about half where that atom is much the lighter. The layer is held still too, so the stretch of a heavy atom's bond to one of its light atoms can be several times too low. The layer serves as the surface. Its atoms stay near their places in the lowest arrangement found in which all touch the slab, and none of the slab's moves by over about 1.8 Å. Each energy is taken against that layer alone. Whatever the equation names is added to the whole layer. Whether such a layer would form, or last at a process's temperature, isn't tested here.", "the_layer_alone_in_rev-vdW-DF2": {"copies_by_their_bonds": {"B to 5 Ru": 13, "B to 4 Ru": 4, "B to 3 Ru": 1}, "contacts_of_bonding_length_between_copies": {"B–B": 11}, "it_rebuilds_the_face": "It moves atoms of the slab by up to about 1.5 Å."}, "known_errors": ["Against 9 binding energies of H, O and small molecules on Ru, Rh and Ir, derived from measurements, the mean absolute error was 0.33 eV (29% of the mean size) in rev-vdW-DF2, 0.49 (43%) in r²SCAN+rVV10, 0.33 (29%) in optB88-vdW and 0.29 (25%) in RPBE. In rev-vdW-DF2, all of them were too strong. RPBE's error is mostly that of NH₃ and two alkanes, which it binds too weakly or not at all. In rev-vdW-DF2, 7 differences between them of over 0.2 eV (0.61 on average) were 25% off, and 100% had the right sign. So rev-vdW-DF2 missed our pass mark (0.2 eV and 25%, with differences under 50% off and 85% right in sign). Trends between faces are barely tested. No measured case had a halogen, a precursor or a large ligand, or was on Mo or a compound.", "In all 26 whole reactions that were checked against tabulated enthalpies (of metal halides, carbonyls and RuO₄), all four methods put the way from the gaseous precursor to the film too far uphill, by a mean 1.6 to 1.9 eV a molecule (47% to 57% of the mean size). Their spread doesn't show this error, and how it's shared among the steps is unknown.", "That check is of clean faces. Among spectators only two values were checked, water's binding among O on Ru and CO's barrier to burning among O on Rh (with 0.44 of a layer, against the measured 0.5), and the mean absolute error was 0.18 eV (20% of the mean size) in rev-vdW-DF2, 0.33 (37%) in r²SCAN+rVV10, 0.18 (21%) in optB88-vdW and 0.27 (30%) in RPBE. These are too few for a pass.", "A lower arrangement may exist. A fragment that is no step's reactant has seldom had such a start.", "Of 161 random states and tops on covered faces, a search twice as long from another seed found one lower by over 0.1 eV for 29 (18%), by 1.12 eV at most, and only a higher one for 25. It found one for 1 of the 2 that had none.", "In 14 random cases with no spin in the narrower cells, VASP's r²SCAN+rVV10 gave the saddles' heights over their two ends within 0.008 eV of this program's on average (1.0% of their mean size), and 0.04 eV at worst."], "search": "The learned potential PET-MAD relaxed 112 starts, and then 96 changes to the lowest. The starts brought the free molecule down onto the layer, and as that could bond its centre to the surface, 72 more were docked. Another learned potential relaxed the lowest again, with more starts. DFT relaxed 4 of the proposed structures.", "reaction": "Ru(acac)3(g) → Ru(acac)3*", "its_energy_eV": {"covered": {"rev-vdW-DF2": -3.18, "r²SCAN+rVV10": -3.64, "optB88-vdW": -3.14, "RPBE": -0.11, "range": "3.53 eV, 140% of their mean size (0.50 eV without RPBE)", "signs": "agree"}, "clean": {"rev-vdW-DF2": -5.6, "r²SCAN+rVV10": -6.42, "optB88-vdW": -5.63, "RPBE": -1.45}}, "rise_from_the_clean_face_eV": {"rev-vdW-DF2": 2.42, "r²SCAN+rVV10": 2.79, "optB88-vdW": 2.48, "RPBE": 1.34, "range": "1.45 eV, 64% of their mean size (0.37 eV without RPBE)", "signs": "agree"}, "in_rev-vdW-DF2": {"bonded": "C to 1 Ru (×4); O to 1 Ru (×2)", "bonded_on_the_clean_face": "Ru to 2 Ru; O to 1 Ru (×4); C to 1 Ru (×3); C to 2 Ru", "bonds_to_the_slab_Å": {"C6–Ru(s)": [2.21], "O7–Ru(s)": [2.15], "C8–Ru(s)": [2.19], "C20–Ru(s)": [2.15], "O21–Ru(s)": [2.22], "C22–Ru(s)": [2.31]}, "own_bonds_Å": {"C2–C6": 1.5, "Ru1–O7": 2.03, "C6–O7": 1.39, "C6–C8": 1.44, "C8–C10": 1.45, "C10–C11": 1.5, "Ru1–O15": 2.03, "C10–O15": 1.27, "C16–C20": 1.5, "Ru1–O21": 2.04, "C20–O21": 1.34, "C20–C22": 1.44, "C22–C24": 1.44, "C24–C25": 1.49, "Ru1–O29": 2.01, "C24–O29": 1.27, "C30–C34": 1.51, "Ru1–O35": 2.0, "C34–O35": 1.29, "C34–C36": 1.4, "C36–C38": 1.41, "C38–C39": 1.51, "Ru1–O43": 2.0, "C38–O43": 1.28}, "bader_charge_e": -0.38, "bader_charges_e": {"Ru1": 1.54, "C2": 0.03, "C6": 0.43, "O7": -1.0, "C8": -0.14, "C10": 0.8, "C11": 0.01, "O15": -1.07, "C16": 0.04, "C20": 0.54, "O21": -1.0, "C22": -0.14, "C24": 0.79, "C25": 0.0, "O29": -1.06, "C30": 0.02, "C34": 0.73, "O35": -1.08, "C36": -0.06, "C38": 0.73, "C39": 0.02, "O43": -1.07}, "work_function_eV": {"the_layer_alone": 5.22, "with_it": 3.99}, "moment_of_the_cell_μB": 0.35, "wavenumbers_cm-1": "40 46 56 61 65 76 79 88 90 99 104 109 118 129 170 172 181 192 200 204 210 218 223 228 234 235 254 257 261 270 293 307 324 336 354 370 402 422 427 432 455 461 504 510 533 558 578 582 605 621 646 657 662 673 753 771 805 817 869 889 902 927 938 974 977 987 990 999 1000 1003 1009 1009 1011 1016 1017 1098 1161 1188 1193 1235 1244 1262 1277 1334 1337 1340 1346 1349 1350 1381 1388 1393 1396 1403 1409 1414 1419 1420 1423 1424 1426 1434 1439 1446 1473 1482 1509 1514 2852 2893 2927 2927 2931 2953 2955 2991 2991 2993 2997 3005 3005 3014 3023 3029 3046 3050 3051 3051 3109", "structure_Å": "Ru1 0.00 0.00 3.24; C2 3.33 -1.66 2.16; H3 3.83 -0.96 1.47; H4 3.83 -2.64 2.08; H5 3.43 -1.27 3.19; C6 1.87 -1.76 1.84; O7 1.25 -0.52 1.72; C8 1.10 -2.91 2.24; H9 1.67 -3.80 2.51; C10 -0.26 -2.89 2.75; C11 -1.04 -4.16 2.79; H12 -1.66 -4.21 3.70; H13 -0.39 -5.05 2.71; H14 -1.72 -4.19 1.92; O15 -0.83 -1.85 3.20; C16 -3.48 2.03 2.71; H17 -3.51 1.87 3.80; H18 -3.86 3.03 2.48; H19 -4.12 1.28 2.23; C20 -2.06 1.86 2.26; O21 -1.60 0.61 2.13; C22 -1.08 2.92 2.20; H23 -1.49 3.94 2.16; C24 0.30 2.84 2.60; C25 1.17 4.03 2.39; H26 0.62 4.98 2.44; H27 2.01 4.03 3.10; H28 1.60 3.97 1.36; O29 0.84 1.82 3.14; C30 -2.03 0.79 6.93; H31 -2.98 0.29 6.67; H32 -2.20 1.87 6.81; H33 -1.79 0.58 7.98; C34 -0.95 0.34 5.99; O35 -1.21 0.53 4.75; C36 0.23 -0.23 6.50; H37 0.30 -0.33 7.58; C38 1.34 -0.67 5.75; C39 2.55 -1.23 6.45; H40 2.75 -2.25 6.09; H41 2.42 -1.25 7.54; H42 3.43 -0.62 6.21; O43 1.44 -0.63 4.47; Ru(s) 1.27 -2.94 0.06; Ru(s) 0.89 -0.05 -0.35; Ru(s) -1.38 1.74 0.23"}, "notes": ["Ru(acac)3* is bound differently on the clean face (Ru to 2 Ru; O to 1 Ru (×4); C to 1 Ru (×3); C to 2 Ru), so the two faces' values are of unlike states."], "doubts": ["Some of these results are doubtful; see the notes after them."], "notes_on_the_results": {"doubts": ["Ru(acac)3* moves an atom of the slab or the layer by 0.83 Å, so it doesn't simply lie on the face as that was cut.", "Ru(acac)3* had the program's warning on its electronic state: unconfirmed state."]}, "run_times": ["a search for a fragment's layers with the learned potential PET-MAD (140 atoms): 4,195 s on 16 vCPUs (Intel Xeon).", "anneals by molecular dynamics, and relaxations with a learned potential, and not DFT (118 atoms): 108 s on one shared H100.", "relaxations with a learned potential, and not DFT, 2 runs (118 to 161 atoms): 1 to 43 s each on one shared H100.", "rev-vdW-DF2 relaxation of a slab in our DFT code, 9 runs (118 to 161 atoms): 183 to 2,350 s each on 16 vCPUs (AMD EPYC, Intel Xeon).", "rev-vdW-DF2 single point on a slab in our DFT code, with a search for lower electronic states, 4 runs (118 to 161 atoms): 89 to 1,882 s each on 16 vCPUs (Intel Xeon).", "a search for a fragment's poses with the learned potential PET-MAD (161 atoms): 3,137 s on 16 vCPUs (AMD EPYC).", "r²SCAN+rVV10 single point on a slab in our DFT code, with a search for lower electronic states (118 atoms): 303 s on 16 vCPUs (AMD EPYC).", "optB88-vdW single point on a slab in our DFT code, with a search for lower electronic states, 2 runs (118 to 161 atoms): 78 to 2,249 s each on 16 vCPUs (AMD EPYC, Intel Xeon).", "RPBE single point on a slab in our DFT code, with a search for lower electronic states, 2 runs (118 to 161 atoms): 90 to 785 s each on 16 vCPUs (AMD EPYC, Intel Xeon).", "rev-vdW-DF2 force constants of an adsorbate by finite differences in our DFT code, 8 runs (161 atoms): 3,055 to 7,981 s each on 16 vCPUs (AMD EPYC, Intel Xeon).", "a single point in our DFT code, with no result as it passed its time limit: 10,804 s on 16 vCPUs (Intel Xeon).", "r²SCAN+rVV10 single point on a slab in our DFT code, with a search for lower electronic states (161 atoms): 8,684 s on 32 vCPUs (Intel Xeon)."]}